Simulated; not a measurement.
{"formula": "Ag2InGaTe4", "space_group": "I-4", "property": "Seebeck coefficient against doping and temperature", "of": {"carriers": "holes"}, "method": {"name": "Boltzmann equation at a constant relaxation time, on HSE06's bands with spin–orbit coupling, as our own script fitted them to its levels and r²SCAN's", "program": "The DFT code and BoltzTraP2 26.3.1", "known_error": "In our tests on 16 doped crystals with gaps under 1 eV in r²SCAN, it missed 66 measured coefficients by 20 μV/K in the median, and nine in ten by under 70."}, "notes": ["BoltzTraP2 interpolated the bands from 193 k-points that symmetry leaves distinct, and misses further points near the edges by about 1 meV.", "Each mass is that of one parabolic band with as many holes and the same conductivity or Seebeck coefficient.", "The values without an axis are for grains of all orientations side by side.", "While one sign of carrier conducts, the coefficient depends on how the relaxation time changes with energy, and not on its length. The second set of values has scattering in proportion to the density of states, which in doped crystals missed measurements by more, nearly always falling short, and sometimes had the wrong sign.", "The highest power factor is sought among the dopings of 10¹⁷ to 10²¹ per cm³ that give the coefficient the carriers' own sign, and leave the Fermi level within 0.5 eV of the gap.", "Doping only moves the Fermi level in the static crystal's bands, which is crude at 10²¹ per cm³. Phonon drag and polarons are left out, and whether the crystal can be so doped or so heated isn't calculated.", "The remaining notes are on the crystal's structure and ground state.", "r²SCAN+rVV10 puts Cu's and Ag's filled d levels too high, so such a compound's gap is typically 0.6 to 1.1 eV too narrow, and can close.", "With spin–orbit coupling a gap in r²SCAN+rVV10 is usually too narrow, so it needn't be nearer the real one than the gap without."], "caution": "Some of these results are doubtful; see the notes after them.", "values": {"net_doping_per_cm3": [1e+18, 1e+19, 1e+20, 1e+21], "seebeck_coefficient_microvolt_per_K": {"300 K": [414, 236, 98, 28], "600 K": [540, 345, 170, 58], "900 K": [593, 409, 223, 84]}, "seebeck_coefficient_with_scattering_by_density_of_states_microvolt_per_K": {"300 K": [302, 137, 54, 3], "600 K": [440, 251, 103, 11], "900 K": [342, 317, 146, 22]}, "seebeck_coefficient_by_axis_microvolt_per_K": {"a": {"300 K": [435, 250, 99, 28], "600 K": [546, 350, 171, 56], "900 K": [595, 411, 223, 81]}, "c": {"300 K": [386, 213, 97, 29], "600 K": [528, 335, 169, 61], "900 K": [590, 406, 223, 90]}}, "conductivity_over_relaxation_time_1e18_per_ohm_m_s": {"300 K": [0.062, 0.59, 5.4, 41], "600 K": [0.055, 0.54, 5.2, 40], "900 K": [0.051, 0.5, 4.8, 38]}, "conductivity_over_relaxation_time_by_axis_1e18_per_ohm_m_s": {"a": {"300 K": [0.055, 0.55, 5.5, 41], "600 K": [0.053, 0.53, 5.2, 40], "900 K": [0.05, 0.5, 4.8, 37]}, "c": {"300 K": [0.078, 0.68, 5.4, 42], "600 K": [0.058, 0.57, 5.2, 41], "900 K": [0.052, 0.51, 4.9, 39]}}, "undoped_seebeck_coefficient_microvolt_per_K": {"600 K": -512, "900 K": -329}, "undoped_seebeck_coefficient_with_scattering_by_density_of_states_microvolt_per_K": {"600 K": -783, "900 K": -522}, "undoped_seebeck_coefficient_by_axis_microvolt_per_K": {"a": {"600 K": -518, "900 K": -332}, "c": {"600 K": -499, "900 K": -325}}, "undoped_conductivity_over_relaxation_time_1e18_per_ohm_m_s": {"600 K": 0.00031, "900 K": 0.012}, "undoped_conductivity_over_relaxation_time_by_axis_1e18_per_ohm_m_s": {"a": {"600 K": 0.00031, "900 K": 0.012}, "c": {"600 K": 0.00032, "900 K": 0.012}}, "undoped_carriers_of_each_sign_per_cm3": {"600 K": 1000000000000000.0, "900 K": 4.5e+16}, "fermi_level_below_the_valence_band_top_eV": {"300 K": [-0.05, 0.02, 0.12, 0.41], "600 K": [-0.18, -0.05, 0.1, 0.4], "900 K": [-0.33, -0.15, 0.05, 0.38]}, "conductivity_mass_in_electron_masses": {"300 K": [0.45, 0.48, 0.52, 0.69], "600 K": [0.51, 0.52, 0.55, 0.71], "900 K": [0.56, 0.56, 0.58, 0.74]}, "seebeck_mass_in_electron_masses": {"300 K": [0.54, 0.6, 0.76, 0.95], "600 K": [0.72, 0.73, 0.79, 0.98], "900 K": [0.8, 0.8, 0.84, 0.98]}, "highest_power_factor_over_relaxation_time_1e10_W_per_m_K2_s": {"300 K": 5.3, "600 K": 16, "900 K": 30}, "doping_at_that_power_factor_per_cm3": {"300 K": 8e+19, "600 K": 2e+20, "900 K": 4e+20}, "seebeck_coefficient_at_that_power_factor_microvolt_per_K": {"300 K": 112, "600 K": 117, "900 K": 128}, "gap_of_these_bands_eV": 0.93}, "structure": {"cell": {"a": 6.398, "c": 12.418}, "sites": [["Ag", "2a", 0, 0, 0], ["Ag", "2c", 0, 0.5, 0.25], ["In", "2b", 0, 0, 0.5], ["Ga", "2d", 0, 0.5, 0.75], ["Te", "8g", 0.2373, 0.2573, 0.8697]], "relaxed_in": "r²SCAN+rVV10", "starting_structure": "a calculated one from the Materials Project"}, "ground_state": {"method": "r²SCAN+rVV10", "program": "dft", "energy_above_hull_meV_per_atom": 2, "magnetic_order": "none"}, "notes_on_the_results": {"notes": ["The bands are r²SCAN's, corrected by a fit to HSE06's own levels at 35 k-points. Near the edges the fit misses a point that is left out of it by about 2 meV, on average.", "The bands have a gap of 0.93 eV, against a gap of 0.52 eV in r²SCAN with spin–orbit coupling. HSE06 was made self-consistent on a thin k-mesh, which can widen a narrow gap by about 0.05 eV.", "Within 0.3 eV of their top, the valence bands have maxima at Γ (one valley) and at Γ (one valley, 0.07 eV lower).", "The undoped crystal's own electrons and holes change the coefficient by 10 μV/K or more up to 10¹⁸ per cm³ at 900 K, and the second set's often at heavier doping and lower temperature too. Those values hang on the gap, and on giving electrons and holes the same relaxation time.", "The undoped values hang on the gap, and the coefficient above all on the assumption that electrons and holes have the same relaxation time. At 600 and 900 K they hold only for a perfect crystal, since a real one's defects can outnumber so few carriers. At 300 K the gap is too wide for the sums to give them."]}, "run_times": {"this_property": ["r²SCAN single point, 2 runs (8 atoms): 10 s (36 k-points) and 18 s (144 k-points) on 4 vCPUs (AMD EPYC).", "r²SCAN single point with band energies, 2 runs (8 atoms, 5×5×5 k-mesh): 13 s (bands at 3 k-points) and 27 s (bands at 80 k-points) on 4 vCPUs (AMD EPYC).", "r²SCAN+SOC single point with band energies, 5 runs (8 atoms, 75 k-points): from 15 s (bands at 5 k-points) to 45 s (bands at 95 k-points) on 16 vCPUs (AMD EPYC), summing to 2.5 min.", "Gaussian-process model of a hybrid's correction to the bands, 3 runs: 1 s each on 4 vCPUs (AMD EPYC), summing to 3 s.", "HSE06+SOC single point with band energies, 2 runs (8 atoms, 16 k-points, light settings): 3.0 min (bands at 12 k-points) and 3.9 min (bands at 18 k-points) on 16 vCPUs (AMD EPYC).", "BoltzTraP2, band interpolation and Boltzmann transport (8 atoms, 10 bands, 193 irreducible k-points): 9 s on 4 vCPUs (AMD EPYC).", "BoltzTraP2, band interpolation and search for valleys (8 atoms, 10 bands, 193 irreducible k-points): 9 s on 4 vCPUs (AMD EPYC).", "Together these used 2.6 vCPU-hours."]}}